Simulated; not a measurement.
{"material": "Fm-3m SrF₂(110) on Fm-3m Ag(110)", "what": "A dielectric film's permittivity, and the inverse capacitance of its ideal interface, calculated in r²SCAN+rVV10", "check_against_measurements": "The interface capacitance from this method failed its check against measurements, so it is only an ideal, abrupt interface's and shouldn't be taken for a real device's. On six measured capacitors it did worse than guessing, being about 60 m²/F too low for two of amorphous Al₂O₃, for which sapphire stood in, and from 7 too low to 9 too high for the others. The permittivities were far better than guessing, but also missed the bars that were set beforehand: the static one through a few crystals with soft modes, and the electronic one narrowly.", "cell": {"method": "Both lattices are from r²SCAN+rVV10 in VASP, and the electrode is strained to fit the film. This is the pair's smallest fit, whose faces needn't be those that would grow. The learned potential PET-MAD, with D3's dispersion, relaxed 32 placings and chose the endings and how the two lie. r²SCAN+rVV10 in our DFT code then relaxed the stack to 0.01 eV/Å, within any symmetry that it nearly had, and with the electrode's last 3 Å held where that potential left it. The DFT runs have no spin. It wasn't searched for unstable modes, and nothing tests whether the two would react.", "film": {"bulk_lattice_lengths_A": [5.774, 5.774, 5.774], "atoms": 33, "thickness_between_outer_atoms_A": 20.3, "plane_at_the_interface_before_relaxing": "1 Sr and 2 F"}, "electrode": {"bulk_lattice_lengths_A": [4.083, 4.083, 4.083], "atoms": 14, "thickness_between_outer_atoms_A": 8.5, "plane_at_the_interface_before_relaxing": "2 Ag", "strain_in_the_plane": "+0.0% and +0.0%"}, "shortest_distance_across": "2.48 Å, from the electrode's Ag to the film's F"}, "definitions": "The permittivity is along the film's normal. For a film of thickness t, 1/C per area is t/(ε ε₀) plus this one interface's inverse capacitance, and a capacitor's other interface adds its own. t counts from where the film would begin if all its atoms had the density of its middle, and each Å by which that plane is moved into the film adds 11.29/ε m²/F. A negative value only means that the film acts thinner than t. The added oxide thickness is the same quantity in Å of SiO₂. The electrode's imperfect screening is included. A small part of that, the Fermi level's rise within its bands, was worked out from its levels outside the program. Here t counts from 1.43 Å above the electrode's highest atom. Our DFT code's own output counts t from the input's dielectric_boundary, midway between the two sides, and lacks that small part, so it prints another value.", "with_relaxed_ions": {"method": "r²SCAN+rVV10, on 7×5 k-points with 0.15 eV of Gaussian smearing. A charged sheet over the film draws in 3×10¹² electrons per cm², and the values come from a straight line through the potential's change in the film. The ions relax in its field, at 0 K, with the film free along its normal and in shear but clamped in its plane. Constant forces cancel those that the first relaxation left.", "program": "Our DFT code (PAW, 500 eV)", "known_error": "The permittivity was a median of 4% from measurements at room temperature, on 39 crystals, but four of the five measured above 30 came out 18 to 110% too high. The inverse capacitance failed its check, and in trials on about 40 stacks a thicker film, a tighter relaxation or an electrode's finer k-mesh moved it by up to 0.8 m²/F, but for one that then fell into another structure.", "errors_from_the_lines_bend_and_any_leak_alone": {"permittivity": 0.006, "inverse_capacitance_m2_per_F": 0.02}, "static_permittivity": 6.4, "inverse_interface_capacitance_m2_per_F": 1.3, "added_oxide_thickness_A": 0.4}, "with_frozen_ions": {"method": "r²SCAN+rVV10, on 7×5 k-points with 0.15 eV of Gaussian smearing. A charged sheet over the film draws in 3×10¹² electrons per cm², and the values come from a straight line through the potential's change in the film. The ions are frozen.", "program": "Our DFT code (PAW, 500 eV)", "known_error": "The permittivity was 5% too high on average, against 36 measured crystals. This inverse capacitance wasn't compared with measurements. A k-mesh twice as fine moved it by up to 0.3 m²/F on ten electrodes. VASP repeated it within 0.5 on five of the six stacks that had a value in both codes.", "errors_from_the_lines_bend_and_any_leak_alone": {"permittivity": 0.0005, "inverse_capacitance_m2_per_F": 0.01}, "electronic_permittivity": 2.18, "inverse_interface_capacitance_m2_per_F": 2.7, "added_oxide_thickness_A": 0.9}, "bulk_crystal": {"method": "The dielectric response of the film's bulk crystal in r²SCAN+rVV10, along the film's normal, at 0 K and in a fixed cell", "program": "our DFT code", "known_error": "Against measurements, the electronic value was 5% too high on average (41 crystals). The static one was a median of 5% off (43), but up to 60% too high where a mode is soft, and over three times too high in rutile.", "pressure_at_this_lattice_GPa": -0.4, "static_permittivity": 6.49, "electronic_permittivity": 2.18}, "structure": {"about": "As relaxed above. The first 33 atoms are the film's.", "cell_in_the_plane_A": [[4.083, 0.0], [0.0, 5.774]], "symbols": "Sr F F Sr F F Sr F F Sr F F Sr F F Sr F F Sr F F Sr F F Sr F F Sr F F Sr F F Ag Ag Ag Ag Ag Ag Ag Ag Ag Ag Ag Ag Ag Ag", "positions_A": "4.08 5.77 37.12; 2.04 1.35 37.25; 2.04 4.40 37.25; 2.04 2.88 35.30; -0.01 4.32 35.21; -0.01 1.44 35.21; 4.08 -0.01 33.17; 2.04 1.44 33.21; 2.04 4.32 33.21; 2.04 2.88 31.17; -0.01 4.32 31.16; -0.01 1.44 31.16; -0.01 -0.01 29.12; 2.04 1.43 29.13; 2.04 4.32 29.13; 2.04 2.88 27.09; -0.01 4.32 27.09; -0.01 1.44 27.09; -0.01 -0.01 25.06; 2.04 1.43 25.06; 2.04 4.32 25.06; 2.04 2.88 23.02; -0.01 4.32 23.03; -0.01 1.44 23.03; 4.08 5.77 21.00; 2.04 1.43 20.98; 2.04 4.32 20.98; 2.04 2.88 18.92; 4.08 4.32 18.97; 4.08 1.44 18.97; 4.08 5.77 17.01; 2.04 1.37 16.96; 2.04 4.38 16.96; 2.04 4.32 6.00; 4.08 5.77 7.32; 2.04 4.32 8.82; 4.08 5.77 10.25; 2.04 4.32 11.67; 4.08 5.77 13.18; 2.04 4.30 14.48; 2.04 1.44 6.00; 4.08 2.88 7.32; 2.04 1.44 8.82; 4.08 2.88 10.24; 2.04 1.43 11.67; 4.08 2.88 13.14; 2.04 1.45 14.48"}, "run_times": ["structure search with the learned potential PET-MAD and D3 (47 atoms): 118 s on 16 vCPUs (AMD EPYC).", "r²SCAN+rVV10 relaxation of the stack in our DFT code (47 atoms): 67 s on 16 vCPUs (AMD EPYC).", "r²SCAN+rVV10 gating of the stack with frozen ions in our DFT code (47 atoms): 116 s on 16 vCPUs (AMD EPYC).", "r²SCAN+rVV10 gating of the stack with relaxed ions in our DFT code (47 atoms): 501 s on 16 vCPUs (AMD EPYC).", "r²SCAN+rVV10 dielectric response of the bulk crystal in our DFT code (3 atoms): 11 s on 16 vCPUs (AMD EPYC)."]}